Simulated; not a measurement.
{"property": "adsorption energy", "adsorbate": "SnCl4", "adsorbate_name": "tin tetrachloride", "adsorbate_formula": "Cl4Sn", "surface": "bare Ru(0001)", "series": ["Adsorption of the compounds MCl4 on bare Ru(0001), changing the central atom M", "Adsorption of SnCl4 on the close-packed faces of bare metals, changing the metal", "Adsorption of SnCl4 on the metals, nitrides and oxides that meet in selective deposition, changing the surface", "Adsorption of SnCl4 on Ru(0001), changing how the surface is ended"], "definition": "The energy of the slab with one adsorbate, less those of the relaxed clean slab and the free adsorbate, so that a negative one means binding. It has no zero-point, thermal or spin–orbit term.", "method": "Plane-wave PAW DFT, with a dipole correction and Gaussian smearing of 0.2 eV, extrapolated to none. r²SCAN+rVV10 relaxed the slabs at a cutoff of 570 eV with a shifted 2×2 mesh, and their energies are single points with a shifted 3×3 mesh. rev-vdW-DF2 and vdW-DF2 each relaxed the lowest structure and its references again, with no search of its own (so a looser form may be lower in it) and with the slab scaled to its own lattice, at 510 eV (570 for vdW-DF2). The free adsorbate is in a box, at Γ with 0.01 eV of smearing. The DFT code's cutoffs are the middle of a smooth edge, and its single points have its search for lower electronic states. The slab's runs have no spin.", "slab": "The slab was cut from the bulk crystal, with 4 atomic layers. The lowest 2 are held at the bulk's places. Its cell has 64 Ru, and one adsorbate on one side, which is 0.99 per nm².", "search": "The learned potential PET-MAD with D3 and another learned potential proposed poses from 208 starts and 48 further moves. DFT took a few steps in 12 trials, and went on to relax 5. The search was for the whole molecule, and didn't look for its reactions, whose products may lie much lower. Starts were put in contact, so a barrier may lie between the gas and a structure here.", "known_errors": "Against 21 measured energies of atoms, CH₃, CO and NO on late transition metals, most at a higher coverage than ours, r²SCAN+rVV10 failed our check. It missed them by 0.55 eV on average (23% of their mean), always binding too strongly, and changes between like cases by 0.14 eV (38%). The other methods' errors in the energies were 20% in rev-vdW-DF2, 8% in vdW-DF2 and 8% in RPBE. For CO and NO alone r²SCAN+rVV10's error was 51%, and it put CO on another site on 4 of 5 metals where it is measured on top. None of those adsorbates had Cl or Sn. Against the RPA on its own structures, on Cu, Ru, Mo and TiN, r²SCAN+rVV10 bound molecules more strongly by 0.42 eV on average (44%, in 38 cases), and atoms and radicals by 0.45 eV (12%, in 17). rev-vdW-DF2 did so by 21% and 13%. In 70 random cases, two searches that were at least as thorough as this one differed by over 0.05 eV in five (by up to 1.2 eV, or about 50%), and in a sixth only one of them found a minimum with the molecule whole. So a lower structure is missed in a few per cent or more. In 25 cases, 1.3 to 2 times the area moved the energy by 0.02 eV on average (1%), and 0.19 at most. On ten metallic faces two more held layers moved CO's and O's energies by 0.06 eV on average (2%), and by 0.13 at most.", "outcome": "No start stayed whole when DFT relaxed it, even one that began with no bond to the surface, so there is no value for the whole adsorbate. The rest is for the lowest product of those starts or of the same at other sites, which needn't be the lowest that there is.", "energy_of_that_product_eV": {"r²SCAN+rVV10": -6.96, "rev-vdW-DF2": -6.6, "vdW-DF2": -4.97}, "agreement": "The 3 functionals agree on the sign. They span 1.99 eV, or 29% of r²SCAN+rVV10's value.", "in_r²SCAN+rVV10": {"geometry": {"about": "A bond here is a distance within 0.4 Å of the sum of two covalent radii, or 0.3 Å with H.", "binding": "It is split into Sn (bonded to the surface's Ru) and 4 × Cl (bonded to the surface's Ru). Within the adsorbate 4 Sn–Cl bonds opened.", "bonds_to_the_surface": {"adsorbate Sn (which had bonds to 4 Cl) to surface Ru": {"ang": [2.64, 2.64, 3.14], "bond_index_ICOBI": [0.63, 0.62, 0.23]}, "adsorbate Cl (which had bonds to 1 Sn) to surface Ru": {"ang": [2.44, 2.45, 2.46, 2.47, 2.49, 2.49, 2.5, 2.5, 2.51, 2.51, 2.51, 2.53], "bond_index_ICOBI": [0.28, 0.28, 0.27, 0.27, 0.26, 0.26, 0.26, 0.24, 0.25, 0.25, 0.24, 0.23]}}, "height_of_its_lowest_Cl_over_the_outermost_Ru_ang": 1.94, "largest_move_in_the_slab_but_for_H_ang": {"Ru": 0.06}, "shortest_distance_to_its_periodic_images_ang": 3.94}, "rVV10's_term_within_the_whole_eV": -0.99, "bader_charges_e": {"net_on_the_adsorbate's_atoms": -1.52, "at_its_closest_bonds_before_and_after": {"adsorbate Cl (which had bonds to 1 Sn)": [-0.52, -0.5], "adsorbate Sn (which had bonds to 4 Cl)": [2.08, 0.45], "surface Ru": [-0.06, -0.16]}}, "dipole_of_the_free_adsorbate_debye": 0.0, "work_function_clean_and_covered_eV": [5.15, 4.87], "d_band_centre_of_the_clean_site_from_the_fermi_level_eV": {"Ru": -1.59}, "other_relaxed_structures": [{"binding": "It is split into Sn (bonded to the surface's Ru) and 4 × Cl (bonded to the surface's Ru). Within the adsorbate 4 Sn–Cl bonds opened.", "energy_from_the_same_zero_eV": -6.81}], "structure": {"about": "In Å, from the slab's nearest atom, with z along the outward normal.", "cell_ang": [[10.788, 0.0, 0.0], [-5.394, 9.343, 0.0], [0.0, 0.0, 27.0]], "adsorbate": ["Sn -1.32 -4.59 2.25", "Cl -5.41 -3.08 1.96", "Cl -2.70 -7.86 1.97", "Cl 0.03 -1.43 1.98", "Cl 1.35 -8.59 1.97"], "nearest_atoms_of_the_slab": ["Ru 0.00 0.00 0.00", "Ru -6.71 -2.36 0.01", "Ru -2.67 -9.31 -0.01", "Ru 0.04 -9.32 0.00", "Ru 2.69 -9.31 0.00", "Ru -4.05 -2.36 -0.01", "Ru -5.38 -4.66 0.02", "Ru -1.31 -2.33 0.06", "Ru 1.38 -7.01 0.03", "Ru -4.02 -7.01 0.02", "Ru 1.34 -2.33 0.03", "Ru -1.36 -6.99 0.02", "Ru 0.07 -4.69 0.01", "Ru -2.71 -4.66 0.01", "Ru -8.10 -4.69 -0.01", "Ru 4.06 -6.98 0.00"]}}, "as_the_other_functionals_relaxed_it": {"rev-vdW-DF2": {"lattice_longer_by_percent": 0.5, "bond_from_its_Sn_to_Ru_ang": 2.66}, "vdW-DF2": {"lattice_longer_by_percent": 3.6, "bond_from_its_Sn_to_Ru_ang": 2.74}}, "orbital_levels_from_the_vacuum_eV": {"about": "An empty level within 1.2 eV of the vacuum is left out.", "r²SCAN+rVV10": {"free_adsorbate": {"highest_filled": -8.68, "lowest_empty": -3.93}}}, "runs_below": "They are those on the slab with its adsorbate, and any that ran out of memory. The references' had like inputs, and are left out with their warnings. The first steps were stopped after six on purpose, which the DFT code can call a failure.", "run_times": ["relaxations with a learned potential, and not DFT (69 atoms): 30 s on one shared H100.", "search for poses with the learned potential PET-MAD-S 1.6.0 and D3 (69 atoms): 579 s on 16 vCPUs (AMD EPYC).", "r²SCAN+rVV10 first steps from several poses in the DFT code, 3 runs (69 atoms): 410 to 1,642 s each on 8 vCPUs (AMD EPYC, Intel Xeon).", "r²SCAN+rVV10 relaxation, 3 runs (69 atoms): 146 to 797 s each on 8 vCPUs (AMD EPYC).", "r²SCAN+rVV10 single point, 2 runs (69 atoms): 265 to 532 s each on 8 vCPUs (AMD EPYC).", "rev-vdW-DF2 relaxation (69 atoms): 87 s on 8 vCPUs (AMD EPYC).", "rev-vdW-DF2 single point (69 atoms): 202 s on 8 vCPUs (Intel Xeon).", "vdW-DF2 relaxation (69 atoms): 147 s on 8 vCPUs (AMD EPYC).", "vdW-DF2 single point (69 atoms): 78 s on 8 vCPUs (AMD EPYC)."]}